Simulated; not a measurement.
{"formula": "Bi2Te3", "space_group": "R-3m", "property": "a dopant's or impurity's charge states, levels and formation energy", "of": {"defect": "interstitial Mg"}, "series": ["Guests between the atoms in Bi2Te3 (R-3m)", "Mg between the atoms in different crystals"], "results": {"r²SCAN+rVV10": {"method": {"name": "r²SCAN+rVV10 supercell at one k-point, searched from several starting structures in PBEsol, corrected for its size, and set against HSE06's band edges, with the energies of the states that are stable or nearly so from a larger supercell of 95 atoms at four k-points", "program": "VASP 6.6.1 for the supercells and the alignment of the band edges, and our DFT code for the host's permittivities, gap in HSE06 and competing phases, with our own scripts for the search, the relaxations and the size correction", "known_error": "As it's run here, against 10 measured levels of interstitials (all in Si or Ge), this method was 0.08 eV off on average, or 7% of the gap (18% at worst), where guessing mid-gap is 27% off. Any that it didn't find in the gap (2) count as at its edge. That passed our mark. For impurities of all sorts it missed our pass mark in Ge, since it lacked over a fifth of the levels and it often mistook the change from one guest to another: 29 levels were 24% of the gap off on average, and mostly too high. The tests of the method as it's run here weren't blind: the calculation, and our rules for which values count, were refined after results on those cases had been seen, though nothing was fitted to them. Formation energies were checked only for 8 interstitial 3d metals in Si, and were 0.43 eV (16%) from measured ones on average, and mostly too low.", "formation_energies": "They are VASP's, all lowered by 0.02 eV, which is our DFT code's difference from it on single points at a charge of +2, each with its own elements. That is because VASP's PAW files here are lighter."}, "values": {"host_band_gap_in_HSE06_eV": 0.84, "stable_charges": [2, 1, 0], "further_charges_may_be_stable": true, "transition_levels": [{"charges": "+2/+1", "rests_on": "a hydrogen-like model with r²SCAN's band mass", "above_valence_band_eV": 0.84, "below_conduction_band_eV": 0.0, "kind": "shallow donor"}, {"charges": "+1/0", "rests_on": "a hydrogen-like model with r²SCAN's band mass", "above_valence_band_eV": 0.84, "below_conduction_band_eV": 0.0, "kind": "shallow donor"}], "formation_energy_with_fermi_level_at_valence_band_top_eV": {"+2": -0.35, "+1": 0.49, "0": 1.33}, "formation_energy_with_fermi_level_in_mid_gap_eV": 0.49, "growth_for_these_energies": {"favours_the_defect": "most", "chemical_potentials_from_elements_at_0_K_eV": {"Mg": -1.61}, "in_equilibrium_with": ["solid Bi₈Te₇ from the Materials Project", "solid MgTe from the Materials Project"]}}, "bader_charges": {"method": "Bader's partition of r²SCAN+rVV10's density in our DFT code, on VASP's structures and spins, in units of e. They are usually much smaller than formal charges.", "by_the_cell's_charge": {"+2": {"guest": 1.62, "nearest_neighbours": [{"element": "Bi", "count": 2, "mean_charge": 0.75, "in_the_perfect_crystal": 0.74}, {"element": "Te", "count": 6, "mean_charge": -0.62, "in_the_perfect_crystal": -0.42}]}}}, "second_code": {"method": "Our DFT code repeated the stable states in r²SCAN+rVV10 as single points on VASP's structures and spins, with its own PAW files and its own energies of the elements. It then searched each for a lower electronic state, with the spin free and the atoms held. The structures, the band edges, any change in a larger supercell and any hydrogen-like estimate are taken from the first calculation, so those aren't checked.", "formation_energy_from_the_elements_in_mid_gap": {"VASP_eV": -1.1, "dft_eV": -1.11, "difference_as_percent": -1.6}, "search_by_charge": {"+2": "It found no state more than 0.05 eV lower."}}}, "HSE06": {"method": {"name": "HSE06 supercell at one k-point, with the atoms relaxed from where r²SCAN+rVV10 left them after a search in PBEsol, and corrected for its size, with r²SCAN+rVV10's changes of energy in a larger supercell of 95 atoms at four k-points", "program": "Our DFT code, after the semilocal runs in VASP 6.6.1, with our own scripts for the search, the relaxations and the size correction", "known_error": "As it's run here, against 9 measured levels of interstitials (all in Si or Ge), this method was 0.13 eV off on average, or 12% of the gap (28% at worst), where guessing mid-gap is 26% off. Any that it didn't find in the gap (2) count as at its edge. That missed our pass mark, since it lacked over a fifth of the levels. It gave no value for 1 more. For impurities of all sorts it missed our pass mark in Ge, since it lacked over a fifth of the levels and it often mistook the change from one guest to another: 30 levels were 24% of the gap off on average, and mostly too high. The tests of the method as it's run here weren't blind: the calculation, and our rules for which values count, were refined after results on those cases had been seen, though nothing was fitted to them."}, "values": {"host_band_gap_eV": 0.86, "stable_charges": [2, 1, 0], "further_charges_may_be_stable": true, "transition_levels": [{"charges": "+2/+1", "rests_on": "a hydrogen-like model with r²SCAN's band mass", "above_valence_band_eV": 0.86, "below_conduction_band_eV": 0.0, "kind": "shallow donor"}, {"charges": "+1/0", "rests_on": "a hydrogen-like model with r²SCAN's band mass", "above_valence_band_eV": 0.86, "below_conduction_band_eV": 0.0, "kind": "shallow donor"}]}}, "DD-RSH-CAM": {"method": {"name": "DD-RSH-CAM supercell at one k-point, with the atoms relaxed from where r²SCAN+rVV10 left them after a search in PBEsol, and corrected for its size, with r²SCAN+rVV10's changes of energy in a larger supercell of 95 atoms at four k-points", "program": "Our DFT code, after the semilocal runs in VASP 6.6.1, with our own scripts for the search, the relaxations and the size correction", "known_error": "As it's run here, against 9 measured levels of interstitials (all in Si or Ge), this method was 0.23 eV off on average, or 20% of the gap (54% at worst), and mostly too high, where guessing mid-gap is 26% off. Any that it didn't find in the gap (2) count as at its edge. That missed our pass mark, since it lacked over a fifth of the levels. It gave no value for 1 more. For impurities of all sorts it missed our pass mark in Ge, since it lacked over a fifth of the levels and it often mistook the change from one guest to another: 30 levels were 23% of the gap off on average, and mostly too high. The tests of the method as it's run here weren't blind: the calculation, and our rules for which values count, were refined after results on those cases had been seen, though nothing was fitted to them."}, "values": {"host_band_gap_eV": 0.7, "stable_charges": [2, 1, 0], "further_charges_may_be_stable": true, "transition_levels": [{"charges": "+2/+1", "rests_on": "a hydrogen-like model with r²SCAN's band mass", "above_valence_band_eV": 0.7, "below_conduction_band_eV": 0.0, "kind": "shallow donor"}, {"charges": "+1/0", "rests_on": "a hydrogen-like model with r²SCAN's band mass", "above_valence_band_eV": 0.7, "below_conduction_band_eV": 0.0, "kind": "shallow donor"}]}}}, "agreement": "The functionals r²SCAN+rVV10, HSE06 and DD-RSH-CAM agree that this defect can turn positive (a donor level), and that it is stable at a charge of +2, +1 and 0. A level counts here however deep it is, and needn't dope the crystal. Further charges may be stable in each. Of the levels that can be compared, (+2/+1) differs most: r²SCAN+rVV10, HSE06 and DD-RSH-CAM make it shallow by the same hydrogen-like model, and differ by under 1% of the gap. These results aren't independent: the hybrids start from r²SCAN+rVV10's structures and spins, or from each other's, and try no other charge, and r²SCAN+rVV10 takes HSE06's band edges.", "formation_energy_from_the_elements_in_mid_gap": {"about": "The guest comes from its element at 0 K, and any atom that it replaces returns to its own, so no compound limits their chemical potentials. The Fermi level is in the middle of HSE06's gap, and each method has its own lowest charge there. The elements have r²SCAN's structures and magnetic orders in each method, but for weak moments and moves worth under 0.05 eV, and any change that r²SCAN found in a larger supercell is added in each. Unless it's noted otherwise, the r²SCAN and rev-vdW-DF2 values are VASP's, shifted by our DFT code's difference from it on single points in r²SCAN. The HSE06 value comes from the same code and supercells as its levels, with no dispersion forces. The rev-vdW-DF2 value comes from single points in VASP on r²SCAN's structures and spins, at each charge within 0.5 eV of the lowest in r²SCAN. HSE06's and rev-vdW-DF2's formation energies haven't been checked against measurements.", "r²SCAN+rVV10": {"program": "VASP, shifted towards our DFT code", "charge": 2, "energy_eV": -1.11}, "HSE06": {"program": "our DFT code", "charge": 2, "energy_eV": -1.11, "by_charge_with_fermi_level_at_valence_band_top_eV": {"+2": -1.97}}, "rev-vdW-DF2": {"program": "VASP, shifted towards our DFT code", "charge": 2, "energy_eV": -0.94}, "agreement": {"on_the_sign": "they agree", "spread_eV": 0.17, "spread_as_percent_of_the_mean_size": 16}}, "explaining_quantities": {"about": "These are for the first supercell, and the charges that came out stable, except those whose energy is only an estimate. Each functional relaxes from the last one's structure, and stops once it's predicted to gain under 8 meV more (16 in r²SCAN, after its first step), so distances may be a few hundredths of an Å off its own minimum, or still the last one's. One k-point can split bonds that should be equal, by as much as 6% for a soft centre in a narrow gap, and so a splitting of that size doesn't show a real distortion. A guest's move off its site may be false too. Orbitals are Kohn–Sham ones at the supercell's one k-point, which misses the band edges, and count from that functional's own valence-band top with no correction for the cell's charge, so they aren't transition levels. The nearest atoms needn't all be bonded.", "host_band_edges_on_r²SCAN+rVV10's_structure_with_the_mean_potentials_aligned": {"r²SCAN+rVV10": {"valence_band_top_eV": 0.0, "conduction_band_bottom_eV": 0.66}, "HSE06": {"valence_band_top_eV": -0.18, "conduction_band_bottom_eV": 0.66}}, "host_static_permittivity_in_r²SCAN_principal_values": [23.5, 102.9, 102.9], "r²SCAN+rVV10": {"moments_and_shares": "within VASP's atomic spheres", "by_charge": {"+2": {"nearest_atoms_Å": {"Te": [2.92, 2.93, 2.93, 2.94, 2.98, 2.98], "Bi": [3.43, 3.44]}, "largest_move_of_a_host_atom_Å": 0.27, "the_cell's_moment_μB": 0, "highest_filled_orbital": {"eV": -0.33, "percent_on_the_guest": 0}, "lowest_empty_orbital": {"eV": 1.11, "percent_on_the_guest": 1}}}}, "HSE06": {"moments_and_shares": "Hirshfeld's and Voronoi's, in our DFT code", "by_charge": {"+2": {"nearest_atoms_Å": {"Te": [2.93, 2.93, 2.94, 2.95, 2.98, 2.98], "Bi": [3.44, 3.45]}, "largest_move_of_a_host_atom_Å": 0.27, "the_cell's_moment_μB": 0, "highest_filled_orbital": {"eV": -0.31, "percent_on_the_guest": 0}, "lowest_empty_orbital": {"eV": 1.39, "percent_on_the_guest": 3}}}}, "DD-RSH-CAM": {"moments_and_shares": "Hirshfeld's and Voronoi's, in our DFT code", "by_charge": {"+2": {"nearest_atoms_Å": {"Te": [2.92, 2.93, 2.93, 2.94, 2.98, 2.98], "Bi": [3.43, 3.43]}, "largest_move_of_a_host_atom_Å": 0.27, "the_cell's_moment_μB": 0, "highest_filled_orbital": {"eV": -0.35, "percent_on_the_guest": 0}, "lowest_empty_orbital": {"eV": 1.2, "percent_on_the_guest": 3}}}}}, "structure": {"host": {"relaxed_in": "r²SCAN+rVV10", "relaxed_by": "our DFT code", "cell": {"a": 4.395, "c": 31.38}, "sites": [["Bi", "6c", 0, 0, 0.3984], ["Te", "3a", 0, 0, 0], ["Te", "6c", 0, 0, 0.2137]], "starting_structure": "a measured one from the Crystallography Open Database"}, "defect_in_r²SCAN+rVV10": {"supercell_vectors_Å": [[-10.987, 3.806, 0.0], [-2.197, 6.344, -10.46], [-2.197, -8.881, -10.46]], "the_16_nearest_atoms_from_the_guest_by_charge_Å": {"+2": [["Te", 0.0, -2.49, 1.52], ["Te", 0.01, 2.49, -1.54], ["Te", -2.15, 1.31, 1.5], ["Te", 2.15, -1.31, -1.52], ["Te", 2.25, 1.27, 1.48], ["Te", -2.24, -1.27, -1.5], ["Bi", 0.04, 0.01, 3.43], ["Bi", -0.03, -0.01, -3.44], ["Te", -4.4, -2.5, 1.38], ["Te", 4.41, 2.5, -1.39], ["Te", -4.42, 2.5, -1.42], ["Te", 4.43, -2.51, 1.41], ["Te", 0.04, 5.13, 1.39], ["Te", -0.03, -5.13, -1.41], ["Bi", -4.39, -0.02, 3.14], ["Bi", 4.4, 0.02, -3.15]]}}}, "notes": {"on all the methods": ["Charges from +2 to 0 were calculated, in a supercell of 50 atoms whose images lie 11.6 Å apart. There, at one mean-value k-point, away from Γ, VASP relaxed 35 defect structures with PBEsol, and then, with r²SCAN+rVV10, the best at each charge that the defect held. A relaxation stops, often at its first step in the second functional, once it is predicted to gain under 4 meV more in the first or 8 meV in the second (16 after its first step), and that gain is counted. One that runs out of steps may have up to 50 meV left. The size correction (after Kumagai and Oba) uses a static permittivity of 23 to 103 by axis. Of the structures in PBEsol, 24 began from random places, at a charge of +2. An earlier best structure at each such charge was also relaxed further in PBEsol, towards a tolerance of 0.2 meV. Where PBEsol left other forms near the best there, the lowest few were relaxed in r²SCAN+rVV10 too. That stage found no clearly lower state that is counted. Since the first supercell's size can decide between close structures, one more of them, at a charge of +2, was relaxed in r²SCAN+rVV10 in a larger one too. No clearly lower state came of that.", "No run was made at a negative charge, since the search stops where PBEsol shows no level of the defect's own for more electrons, so such a state isn't ruled out.", "Only its likeliest places and some random ones were calculated, so a lower one may have been missed.", "A guest that takes a host atom's site, and leaves that atom between the others, can count as this defect too, but the search often misses such forms. The values aren't compared with those of the two as separate defects, which may cost less.", "Only the nearest neighbours are listed, so longer bonds may be left out.", "Every value leaves out spin–orbit coupling, which in r²SCAN+rVV10 narrows the host's gap by 0.60 eV (88%).", "The host was relaxed with its symmetry kept. On a coarser k-mesh that both codes took, VASP's gap with the supercell's PAW files differs from our DFT code's in HSE06 by −0.060 eV (−7.1%), and in DD-RSH-CAM by −0.023 eV (−3.4%). The conduction-band bottom is set by our DFT code's gap, so depths below it from VASP's cells would change by as much against VASP's own.", "DD-RSH-CAM's share of exact exchange comes from the electronic permittivity in r²SCAN, and wasn't made self-consistent. Fitted to the screening in the random-phase approximation on r²SCAN's bands, its inverse range is 1.16 Å⁻¹.", "Spin–orbit coupling closes the host's gap in r²SCAN, or nearly does, and may invert its bands, so that gap's change may understate how far the edges move.", "The search can still miss a lower structure. In 91 settled defects of a random sample, twelve further random starting structures at each charge that they held lowered the least energy at some Fermi level by over 0.1 eV in 11, in r²SCAN's first supercell. The median of those falls was 0.4 eV (17% of the gap), and the largest 1.9 eV. Counting unstable charges too, 27 of 424 states fell by over 0.1 eV. This record's search had one more round than was tested there, and how often that still misses a structure wasn't measured.", "To scale any error here, 0.1 eV is 12% of this crystal's gap in HSE06. The tests and other runs of ours that the methods' notes cite mostly used earlier builds of the programs."], "on r²SCAN+rVV10": ["Aligned by the mean electrostatic potential, HSE06's valence-band top lies 0.18 eV below r²SCAN+rVV10's, and its conduction-band bottom level with r²SCAN+rVV10's, whose gap is 0.66 eV with the supercell's settings. Unless it is said below, a deep level stays put while those edges move, so its depth changes by that edge's shift.", "With r²SCAN+rVV10, VASP also relaxed the states that are stable or nearly so in a larger supercell, of 95 atoms whose images lie 15.2 Å apart, and corrected them likewise. That changed their energies by +0.01 eV at +2. In that cell they and the perfect crystal were last relaxed with four k-points in place of one, which by itself changed their energies by up to 0.02 eV. The results include those changes, while the structures are the first cell's. Any other charge takes the change of the nearest one that was repeated. Counting from the valence-band top, the first cell alone gave (+2/+1) shallow, under 0.01 eV from the conduction-band bottom by a hydrogen-like model; (+1/0) shallow, under 0.01 eV from the conduction-band bottom by a hydrogen-like model.", "The level (+2/+1) is shallow: no deeper state of its electron was found by a search that began in PBEsol, and a hydrogen-like model with a calculated band mass of 0.18 free-electron masses binds it by under 0.01 eV. The level (+1/0) is shallow: no deeper state of its electron was found by a search that began in PBEsol, and a hydrogen-like model with a calculated band mass of 0.18 free-electron masses binds it by under 0.01 eV.", "At a charge of +2, it has 6 Te at 2.92 to 2.98 Å and 2 Bi at 3.44 Å.", "From its element at 0 K, whatever else that would form, it costs 1.61 eV less.", "With the Fermi level less than 0.17 eV above the valence-band top its energy is below zero, so it would form until it had pushed the Fermi level back.", "The chemical potentials rest on energies at 0 K in r²SCAN+rVV10, by our DFT code, of the elements, the host and any competing phases, each relaxed within its symmetry and searched for lower magnetic states in small cells. Those phases were picked from lists of known and predicted crystals by earlier calculations and learned potentials' estimates, so one may have been missed. Unmeasured cells that seem to be only the host with a little of the guest weren't counted.", "The potentials depend on a compound of which our lists have no measured structure. If it isn't really so stable, the defect would usually cost less."], "on HSE06": ["Our DFT code then relaxed the perfect cell and three of the defect's structures in HSE06, on the same lattice but without dispersion forces. The perfect cell's atoms moved by up to 0.03 Å, which gained 0.03 eV, and the defect's structures were given the same moves beforehand. The valence-band top and the gap of 0.86 eV are HSE06's by our DFT code for the crystal's own cell, whose atoms were relaxed likewise, but on a k-mesh and with its symmetry kept. That widened the gap by 0.02 eV.", "At each structure's end our DFT code searched for a lower electronic state, with the net spin free. The atoms were held in that search, so it can miss a state that is lower only once they have moved. For the states that count it found none more than 0.03 eV lower.", "With r²SCAN+rVV10, VASP also relaxed the states that are stable or nearly so in a larger supercell, of 95 atoms whose images lie 15.2 Å apart, and corrected them likewise. That changed their energies by +0.01 eV at +2. In that cell they and the perfect crystal were last relaxed with four k-points in place of one, which by itself changed their energies by up to 0.02 eV. HSE06 wasn't run in that cell, and its energies at those charges are given the same changes. Any other charge takes the change of the nearest one that was repeated.", "As the Fermi level rises through the gap, the defect's charge goes from +2 to +1, then 0. (+2/+1) is shallow: no deeper state of its electron was found, and a hydrogen-like model with a calculated band mass of 0.18 free-electron masses binds it by under 0.01 eV. (+1/0) is shallow: no deeper state of its electron was found, and a hydrogen-like model with a calculated band mass of 0.18 free-electron masses binds it by under 0.01 eV. No negative state was found to be stable in the gap.", "Counting from the valence-band top, the study from r²SCAN+rVV10's energies, in HSE06's gap of 0.84 eV on r²SCAN's structure, has (+2/+1) shallow, under 0.01 eV from the conduction-band bottom by a hydrogen-like model; (+1/0) shallow, under 0.01 eV from the conduction-band bottom by a hydrogen-like model.", "At a charge of +2, it has 6 Te at 2.93 to 2.98 Å and 2 Bi at 3.44 Å.", "The defect's own relaxation in HSE06 gained 0.01 eV at +2, 0.01 eV at +1 and 0.01 eV at 0.", "A shallow level's depth isn't the hybrid's own, since the model takes the mass and permittivity that the study in r²SCAN used."], "on DD-RSH-CAM": ["Our DFT code then relaxed the perfect cell and three of the defect's structures in DD-RSH-CAM, on the same lattice but without dispersion forces. The perfect cell's atoms hardly moved. The valence-band top and the gap of 0.70 eV are DD-RSH-CAM's by our DFT code for the crystal's own cell, whose atoms were relaxed likewise, but on a k-mesh and with its symmetry kept. That hardly changed the gap. DD-RSH-CAM's share of exact exchange falls from 100% at short range to 4% at long range, which is the inverse of the crystal's electronic permittivity, and is half way between at 0.4 Å.", "At each structure's end our DFT code searched for a lower electronic state, with the net spin free. The atoms were held in that search, so it can miss a state that is lower only once they have moved. For the states that count it found none more than 0.03 eV lower.", "With r²SCAN+rVV10, VASP also relaxed the states that are stable or nearly so in a larger supercell, of 95 atoms whose images lie 15.2 Å apart, and corrected them likewise. That changed their energies by +0.01 eV at +2. In that cell they and the perfect crystal were last relaxed with four k-points in place of one, which by itself changed their energies by up to 0.02 eV. DD-RSH-CAM wasn't run in that cell, and its energies at those charges are given the same changes. Any other charge takes the change of the nearest one that was repeated.", "As the Fermi level rises through the gap, the defect's charge goes from +2 to +1, then 0. (+2/+1) is shallow: no deeper state of its electron was found, and a hydrogen-like model with a calculated band mass of 0.18 free-electron masses binds it by under 0.01 eV. (+1/0) is shallow: no deeper state of its electron was found, and a hydrogen-like model with a calculated band mass of 0.18 free-electron masses binds it by under 0.01 eV. No negative state was found to be stable in the gap.", "Counting from the valence-band top, the study from r²SCAN+rVV10's energies, in HSE06's gap of 0.8 eV, has (+2/+1) shallow, under 0.01 eV from the conduction-band bottom by a hydrogen-like model; (+1/0) shallow, under 0.01 eV from the conduction-band bottom by a hydrogen-like model.", "At a charge of +2, it has 6 Te at 2.92 to 2.98 Å and 2 Bi at 3.43 Å.", "The defect's own relaxation in DD-RSH-CAM gained 0.00 eV at +2, 0.01 eV at +1 and 0.01 eV at 0.", "A shallow level's depth isn't the hybrid's own, since the model takes the mass and permittivity that the study in r²SCAN used."]}, "run_times": ["HSE06 single point, with a search for lower states, in our DFT code (50 atoms): 705 s on 8 vCPUs (Intel Xeon).", "HSE06 relaxation, with a search for lower states, in our DFT code, 4 runs (50 to 51 atoms): 351 to 1,694 s each on 8 vCPUs (Intel Xeon).", "HSE06 band edges of the host in our DFT code, 2 runs (5 atoms): 8 to 13 s each on 16 vCPUs (AMD EPYC, Intel Xeon).", "HSE06 relaxation of the host's own cell in our DFT code (5 atoms): 56 s on 8 vCPUs (Intel Xeon).", "DD-RSH-CAM single point, with a search for lower states, in our DFT code (50 atoms): 543 s on 8 vCPUs (Intel Xeon).", "DD-RSH-CAM relaxation, with a search for lower states, in our DFT code, 4 runs (50 to 51 atoms): 245 to 732 s each on 8 vCPUs (AMD EPYC, Intel Xeon).", "DD-RSH-CAM band edges of the host in our DFT code (5 atoms): 8 s on 16 vCPUs (AMD EPYC).", "DD-RSH-CAM relaxation of the host's own cell in our DFT code (5 atoms): 15 s on 8 vCPUs (AMD EPYC).", "HSE06 single point of a reference in our DFT code (2 atoms): 17 s on 8 vCPUs (AMD EPYC).", "r²SCAN+rVV10 single point, with a search for lower states, in our DFT code, 2 runs (50 to 51 atoms): 133 to 138 s each on 8 vCPUs (Intel Xeon).", "r²SCAN+rVV10 single point of a reference in our DFT code (2 atoms): 8 s on 8 vCPUs (Intel Xeon)."]}